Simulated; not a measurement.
{"material": "amorphous Sm₁O₁.₀₉N₀.₂₇ on monolayer MoSe₂", "family": "amorphous insulators on monolayer channels", "design": {"channel": "MoSe2", "host": "Sm", "guest": null, "share": 0.2, "nitrogen": 0.2}, "what": "one periodic stack of amorphous Sm₁O₁.₀₉N₀.₂₇ and monolayer MoSe₂, with two interfaces", "formula": "Mo12Sm48H8N14O55Se24", "method": "A stack is periodic, with one perfect trigonal prismatic sheet of 12 formula units between the two faces of a film of the insulator. The film was melted and quenched alone by the learned potential PET-MAD, with every mass set to 25 u, and four hydrogens on each face, which extra anions balance (two H₂O in an oxide). Restraints kept it within 21 Å, the anions apart, and each hydrogen on an anion near its face. That potential, with D3's dispersion, laid the sheet on the film and set the stack's height. Then r²SCAN+rVV10 relaxed its atoms for up to about eight steps at Γ, and r²SCAN at one other k-point lined up the sheet and the film's middle by the potentials at their atoms. The insulator's edges are medians over 6 cells of the glass alone, which PET-MAD quenched and r²SCAN relaxed. They are from PBE0 with 1/ε∞ of exact exchange, in one snapshot of PET-MAD's zero-point and 300 K vibrations. The sheet is cut from the 2H crystal, as r²SCAN+rVV10 relaxes that. Its edges are the free sheet's in HSE06, each moved as spin–orbit coupling moves r²SCAN's. The code is our DFT code, but for the crystal, the spin–orbit shifts and the glass's ε∞, which are VASP's.", "check_against_measurements": {"summary": "This method failed its check, against 20 barriers for holes by photoemission on MoS₂ and WS₂ of one or more layers. A change of insulator was 1.31 eV off (root mean square), where 0.5 was allowed and predicting no change gives 1.28. The values were 1.0 eV off, and the worst, one each of TiO₂ and ZnO, 2.5 eV. Three changes of channel on silica were 0.95 eV off, against 0.57. Six conduction edges by internal photoemission were from 0.4 eV too low to 1.4 eV too high. These figures are from before hydrogen was tethered to the anions in the melt. The channel's gap, which the barrier for electrons subtracts, is unchecked, as are the density, the permittivity and the bonds.", "properties": {}}, "known_limit": "Where our DFT code holds a lanthanide's 4f shell in the core, it uses pslibrary's PAW files with an added f projector. That projector was set by agreement with VASP, so a repeat in VASP isn't wholly independent.", "caveats": ["The barriers rest on the dipoles of the film's faces, which the potential and the assumed amount of hydrogen set, and the standard errors leave that out. The potential feels no long-range field, and nothing keeps a film unpolarised. So a stack's barriers are for the film's middle, between faces whose own can differ by 2 eV. An insulator that is grown on a sheet may meet it quite differently, and its screening of the sheet's gap isn't included.", "A stack has a gap if r²SCAN gives it over 0.3 eV at its one k-point. The others are averaged in, and the mean is unsound if they are the majority.", "The learned potential treated Sm as Y. DFT has Sm with its 4f shell in the core, so the edges leave out any 4f levels.", "By our own rule, a cell is partly crystallised if its cations' strongest Bragg peak is over half a perfect crystal's. Glassy ones have 0.15 to 0.4 of it, and some lie between.", "The hybrid's gaps of these glasses can miss those of real films by about 2 eV either way. Silica's is 9.9 eV against a measured 8.9 (Afanas'ev and Stesmans, 2000).", "The quick quench leaves defects in some films, such as molecules of water, or silicon with under four anions."], "this_stack": {"electron_barrier_ev": null, "hole_barrier_ev": null, "r2scan_gap_at_one_k_point_ev": 0.225}, "mean_of_all_stacks": {"electron_barrier_ev": null, "hole_barrier_ev": null, "percent_with_a_gap": 31.25}, "partly_crystallised": false, "strongest_bragg_peak_of_the_cations": 0.396, "closest_pair_across_without_hydrogen": {"atoms": "Se–O", "angstrom": 2.71}, "hydrogens_on_no_anion": 0, "quench_ps": 14.1, "structure_from_learned_potential": {"lattice_angstrom": [[11.46, 0.0, 0.0], [-5.73, 9.924, 0.0], [0.0, 0.0, 24.382]], "sites_fractional": [["Mo", 0.168, 0.6714, 0.0655], ["Se", 0.8338, 0.3374, 0.9971], ["Se", 0.8345, 0.3392, 0.1333], ["Mo", 0.3339, 0.0065, 0.0653], ["Se", 0.0033, 0.6714, 0.9973], ["Se", 0.001, 0.6735, 0.1323], ["Mo", 0.1682, 0.1714, 0.064], ["Se", 0.8355, 0.8414, 0.9955], ["Se", 0.833, 0.8383, 0.1307], ["Mo", 0.334, 0.5054, 0.0643], ["Se", 0.0019, 0.1729, 0.9965], ["Se", 0.0024, 0.1708, 0.1314], ["Mo", 0.5027, 0.8397, 0.0649], ["Se", 0.1665, 0.5048, 0.9967], ["Se", 0.1675, 0.5041, 0.1329], ["Mo", 0.5011, 0.3408, 0.0645], ["Se", 0.1689, 0.0054, 0.9957], ["Se", 0.167, 0.0057, 0.1325], ["Mo", 0.6687, 0.6727, 0.0627], ["Se", 0.3345, 0.3398, 0.9959], ["Se", 0.3334, 0.3391, 0.1323], ["Mo", 0.835, 0.0062, 0.0644], ["Se", 0.5, 0.6719, 0.9957], ["Se", 0.5032, 0.6719, 0.1312], ["Mo", 0.6671, 0.1728, 0.0654], ["Se", 0.3349, 0.8394, 0.9979], ["Se", 0.3358, 0.8395, 0.1329], ["Mo", 0.8358, 0.5059, 0.0646], ["Se", 0.499, 0.1736, 0.9983], ["Se", 0.5005, 0.1745, 0.1327], ["Mo", 0.0018, 0.8396, 0.0638], ["Se", 0.6696, 0.5048, 0.9964], ["Se", 0.6689, 0.5077, 0.1301], ["Mo", 0.001, 0.3381, 0.065], ["Se", 0.6685, 0.0064, 0.9975], ["Se", 0.6682, 0.007, 0.1326], ["N", 0.5637, 0.0747, 0.8863], ["O", 0.8415, 0.076, 0.3563], ["O", 0.4471, 0.1754, 0.3627], ["O", 0.0334, 0.8449, 0.5138], ["N", 0.6517, 0.1915, 0.2807], ["Sm", 0.8425, 0.4618, 0.467], ["Sm", 0.2816, 0.409, 0.5149], ["O", 0.7764, 0.5315, 0.7476], ["O", 0.4189, 0.104, 0.7465], ["O", 0.9465, 0.5262, 0.551], ["O", 0.6751, 0.0418, 0.4498], ["N", 0.4819, 0.5767, 0.5399], ["O", 0.6163, 0.9176, 0.5621], ["Sm", 0.3383, 0.8739, 0.7096], ["O", 0.7116, 0.5327, 0.5186], ["Sm", 0.309, 0.9555, 0.3928], ["O", 0.8712, 0.7634, 0.6603], ["Sm", 0.8115, 0.136, 0.5217], ["Sm", 0.5143, 0.2093, 0.5021], ["Sm", 0.1325, 0.5636, 0.6099], ["O", 0.5187, 0.8636, 0.6771], ["N", 0.1534, 0.0341, 0.4103], ["N", 0.3625, 0.4405, 0.431], ["N", 0.6507, 0.5141, 0.2666], ["O", 0.9325, 0.1234, 0.8594], ["Sm", 0.0807, 0.1956, 0.6073], ["O", 0.0415, 0.6385, 0.7927], ["O", 0.0773, 0.7293, 0.6194], ["Sm", 0.7958, 0.3742, 0.6067], ["O", 0.9261, 0.3218, 0.4715], ["O", 0.961, 0.5514, 0.2769], ["Sm", 0.3064, 0.2538, 0.3786], ["O", 0.0321, 0.9888, 0.7983], ["Sm", 0.2882, 0.1102, 0.6764], ["O", 0.2905, 0.9339, 0.8594], ["O", 0.2111, 0.6573, 0.6975], ["Sm", 0.8869, 0.9958, 0.2821], ["O", 0.7644, 0.8099, 0.4535], ["Sm", 0.6166, 0.053, 0.6276], ["N", 0.6641, 0.1997, 0.5545], ["O", 0.138, 0.3835, 0.7578], ["Sm", 0.99, 0.6491, 0.7027], ["N", 0.3553, 0.9929, 0.4858], ["Sm", 0.5665, 0.6596, 0.264], ["N", 0.1458, 0.427, 0.3486], ["O", 0.133, 0.883, 0.723], ["O", 0.6717, 0.8832, 0.2615], ["O", 0.6587, 0.2946, 0.8104], ["N", 0.8734, 0.1595, 0.6211], ["Sm", 0.4334, 0.1501, 0.8377], ["Sm", 0.6761, 0.8787, 0.388], ["Sm", 0.1707, 0.071, 0.5021], ["Sm", 0.4869, 0.8905, 0.492], ["O", 0.348, 0.5998, 0.255], ["Sm", 0.3218, 0.4337, 0.6972], ["N", 0.3137, 0.2884, 0.2908], ["Sm", 0.0546, 0.5648, 0.3542], ["O", 0.3217, 0.6093, 0.8622], ["Sm", 0.2342, 0.8846, 0.5691], ["Sm", 0.5852, 0.6042, 0.4638], ["O", 0.9079, 0.3827, 0.8593], ["O", 0.7166, 0.4989, 0.6364], ["Sm", 0.5994, 0.8529, 0.7585], ["Sm", 0.8422, 0.9053, 0.8473], ["Sm", 0.4318, 0.8483, 0.8735], ["O", 0.4924, 0.743, 0.4427], ["O", 0.0694, 0.1891, 0.5155], ["O", 0.9604, 0.4553, 0.6693], ["Sm", 0.1038, 0.8477, 0.8203], ["Sm", 0.9863, 0.2587, 0.3978], ["Sm", 0.9061, 0.2527, 0.7034], ["O", 0.4788, 0.5902, 0.7606], ["O", 0.1648, 0.0473, 0.5994], ["O", 0.6508, 0.3167, 0.4378], ["Sm", 0.8639, 0.3239, 0.2702], ["O", 0.954, 0.8468, 0.2478], ["Sm", 0.8544, 0.659, 0.3019], ["Sm", 0.5297, 0.4493, 0.5912], ["O", 0.916, 0.6288, 0.3956], ["Sm", 0.9698, 0.942, 0.7117], ["O", 0.123, 0.1633, 0.7], ["Sm", 0.7596, 0.1586, 0.8403], ["N", 0.2217, 0.4223, 0.6134], ["O", 0.9742, 0.2144, 0.2556], ["N", 0.9063, 0.746, 0.8694], ["O", 0.6367, 0.8801, 0.8475], ["O", 0.311, 0.7395, 0.563], ["O", 0.4353, 0.3245, 0.6763], ["Sm", 0.4781, 0.7174, 0.6], ["Sm", 0.8918, 0.691, 0.5734], ["Sm", 0.207, 0.5907, 0.7874], ["O", 0.5182, 0.5889, 0.6527], ["O", 0.3936, 0.8137, 0.7849], ["Sm", 0.5369, 0.9774, 0.2685], ["Sm", 0.1893, 0.3683, 0.2672], ["Sm", 0.8212, 0.5142, 0.8327], ["O", 0.5138, 0.955, 0.3553], ["O", 0.6412, 0.5357, 0.8656], ["Sm", 0.9478, 0.8322, 0.4226], ["O", 0.7655, 0.0823, 0.7573], ["O", 0.7759, 0.8225, 0.757], ["Sm", 0.6835, 0.6334, 0.707], ["Sm", 0.6541, 0.1751, 0.3778], ["Sm", 0.4402, 0.5052, 0.8438], ["O", 0.8686, 0.3457, 0.362], ["O", 0.2383, 0.7341, 0.3836], ["N", 0.3327, 0.2848, 0.8313], ["O", 0.3682, 0.0224, 0.2553], ["Sm", 0.1216, 0.2085, 0.8081], ["O", 0.3861, 0.0038, 0.6338], ["Sm", 0.4871, 0.2553, 0.2756], ["Sm", 0.3504, 0.6038, 0.3814], ["O", 0.5483, 0.6708, 0.3472], ["O", 0.3728, 0.2752, 0.5341], ["Sm", 0.6037, 0.3109, 0.727], ["O", 0.7043, 0.2362, 0.6805], ["O", 0.8447, 0.8288, 0.3432], ["H", 0.6889, 0.5045, 0.2297], ["H", 0.9889, 0.8497, 0.2116], ["H", 0.2777, 0.9816, 0.2416], ["H", 0.3183, 0.6375, 0.2266], ["H", 0.7124, 0.6228, 0.8795], ["H", 0.9804, 0.4009, 0.884], ["H", 0.5997, 0.1262, 0.9221], ["H", 0.9264, 0.7438, 0.9101]]}, "structure_after_r2scan": {"lattice_angstrom": [[11.46, 0.0, 0.0], [-5.73, 9.924, 0.0], [0.0, 0.0, 24.382]], "sites_fractional": [["Mo", 0.2047, 0.7244, 0.066], ["Se", 0.867, 0.3912, 0.9963], ["Se", 0.8701, 0.3901, 0.133], ["Mo", 0.3688, 0.0601, 0.065], ["Se", 0.0396, 0.7243, 0.9978], ["Se", 0.0374, 0.7252, 0.1321], ["Mo", 0.2067, 0.2271, 0.0619], ["Se", 0.8718, 0.8955, 0.9955], ["Se", 0.8708, 0.8948, 0.1316], ["Mo", 0.3683, 0.559, 0.0627], ["Se", 0.0389, 0.2277, 0.9939], ["Se", 0.0423, 0.2283, 0.1296], ["Mo", 0.5404, 0.8953, 0.0647], ["Se", 0.2017, 0.5601, 0.9953], ["Se", 0.203, 0.5558, 0.1329], ["Mo", 0.5384, 0.3969, 0.0646], ["Se", 0.2044, 0.0584, 0.9945], ["Se", 0.2029, 0.0615, 0.1326], ["Mo", 0.7046, 0.7276, 0.0632], ["Se", 0.373, 0.3953, 0.9939], ["Se", 0.3693, 0.3945, 0.1319], ["Mo", 0.8723, 0.0625, 0.0638], ["Se", 0.537, 0.7272, 0.9948], ["Se", 0.5356, 0.7238, 0.1311], ["Mo", 0.7021, 0.2235, 0.0651], ["Se", 0.3711, 0.8942, 0.9989], ["Se", 0.3731, 0.8937, 0.1336], ["Mo", 0.8692, 0.5585, 0.0651], ["Se", 0.5352, 0.2273, 0.9976], ["Se", 0.5359, 0.2277, 0.1327], ["Mo", 0.0384, 0.8938, 0.064], ["Se", 0.7064, 0.5607, 0.9963], ["Se", 0.7043, 0.5642, 0.1321], ["Mo", 0.0375, 0.3927, 0.0633], ["Se", 0.7038, 0.0608, 0.9955], ["Se", 0.7068, 0.06, 0.1337], ["N", 0.5527, 0.0686, 0.9019], ["O", 0.8353, 0.0598, 0.3358], ["O", 0.4353, 0.1673, 0.3506], ["O", 0.0279, 0.8282, 0.5099], ["N", 0.6336, 0.15, 0.2716], ["Sm", 0.834, 0.456, 0.4698], ["Sm", 0.2635, 0.411, 0.5084], ["O", 0.7545, 0.5071, 0.7569], ["O", 0.3923, 0.0869, 0.755], ["O", 0.9445, 0.534, 0.5571], ["O", 0.689, 0.0382, 0.4398], ["N", 0.4731, 0.5684, 0.536], ["O", 0.6138, 0.9188, 0.5556], ["Sm", 0.306, 0.8448, 0.7048], ["O", 0.7025, 0.5222, 0.5256], ["Sm", 0.2916, 0.9394, 0.3769], ["O", 0.8449, 0.755, 0.6656], ["Sm", 0.8087, 0.1358, 0.5185], ["Sm", 0.4985, 0.2123, 0.4973], ["Sm", 0.1267, 0.5549, 0.6114], ["O", 0.5111, 0.8633, 0.6797], ["N", 0.1387, 0.031, 0.3994], ["N", 0.3599, 0.4255, 0.4269], ["N", 0.659, 0.4743, 0.2555], ["O", 0.9012, 0.0956, 0.8827], ["Sm", 0.0711, 0.1813, 0.6006], ["O", 0.0248, 0.6308, 0.7934], ["O", 0.0957, 0.7388, 0.631], ["Sm", 0.7906, 0.3674, 0.6101], ["O", 0.9464, 0.3422, 0.4659], ["O", 0.9702, 0.5106, 0.2773], ["Sm", 0.2959, 0.258, 0.3653], ["O", 0.0096, 0.9831, 0.8084], ["Sm", 0.2596, 0.093, 0.6808], ["O", 0.272, 0.9271, 0.8739], ["O", 0.2417, 0.6218, 0.6984], ["Sm", 0.8825, 0.9572, 0.2666], ["O", 0.766, 0.8041, 0.4478], ["Sm", 0.6059, 0.0485, 0.6257], ["N", 0.6575, 0.2072, 0.5489], ["O", 0.1217, 0.3618, 0.7639], ["Sm", 0.9552, 0.6411, 0.706], ["N", 0.3519, 0.9916, 0.4744], ["Sm", 0.5406, 0.5935, 0.2593], ["N", 0.1326, 0.3688, 0.3446], ["O", 0.106, 0.8787, 0.7279], ["O", 0.6543, 0.8371, 0.2569], ["O", 0.6464, 0.2704, 0.8195], ["N", 0.8648, 0.1625, 0.6159], ["Sm", 0.4143, 0.1415, 0.8471], ["Sm", 0.6759, 0.8579, 0.3747], ["Sm", 0.158, 0.064, 0.4927], ["Sm", 0.4844, 0.883, 0.4801], ["O", 0.3377, 0.6109, 0.2644], ["Sm", 0.2943, 0.4277, 0.6983], ["N", 0.3507, 0.3387, 0.2754], ["Sm", 0.0396, 0.5168, 0.3613], ["O", 0.3056, 0.6004, 0.8717], ["Sm", 0.2304, 0.8825, 0.5635], ["Sm", 0.5816, 0.586, 0.4579], ["O", 0.9371, 0.3693, 0.8515], ["O", 0.7009, 0.481, 0.6466], ["Sm", 0.554, 0.8063, 0.7621], ["Sm", 0.8138, 0.8783, 0.8571], ["Sm", 0.4091, 0.8377, 0.8814], ["O", 0.4904, 0.7261, 0.4338], ["O", 0.0376, 0.1689, 0.5035], ["O", 0.9595, 0.4565, 0.6769], ["Sm", 0.0941, 0.8447, 0.8235], ["Sm", 0.9698, 0.2059, 0.4001], ["Sm", 0.9193, 0.2469, 0.7052], ["O", 0.4558, 0.5738, 0.7695], ["O", 0.1441, 0.0237, 0.5963], ["O", 0.6391, 0.3199, 0.4318], ["Sm", 0.8571, 0.269, 0.2709], ["O", 0.9926, 0.8283, 0.2481], ["Sm", 0.8609, 0.6277, 0.2964], ["Sm", 0.5091, 0.4333, 0.593], ["O", 0.904, 0.6022, 0.3919], ["Sm", 0.9282, 0.9433, 0.7208], ["O", 0.096, 0.1584, 0.6948], ["Sm", 0.7423, 0.1297, 0.8426], ["N", 0.2112, 0.4082, 0.6098], ["O", 0.9768, 0.1748, 0.2372], ["N", 0.8926, 0.7239, 0.8774], ["O", 0.6151, 0.8847, 0.8477], ["O", 0.3026, 0.7297, 0.5578], ["O", 0.4192, 0.3151, 0.6838], ["Sm", 0.4737, 0.715, 0.5966], ["Sm", 0.8847, 0.6957, 0.5757], ["Sm", 0.1811, 0.567, 0.7945], ["O", 0.5008, 0.5812, 0.6543], ["O", 0.3563, 0.7998, 0.79], ["Sm", 0.5114, 0.9292, 0.2631], ["Sm", 0.1811, 0.365, 0.2547], ["Sm", 0.8154, 0.493, 0.8401], ["O", 0.4983, 0.9246, 0.3525], ["O", 0.6335, 0.5249, 0.8721], ["Sm", 0.9448, 0.8136, 0.4157], ["O", 0.8161, 0.0675, 0.7634], ["O", 0.7452, 0.7889, 0.7692], ["Sm", 0.6521, 0.6038, 0.7147], ["Sm", 0.6329, 0.1567, 0.3739], ["Sm", 0.4249, 0.4918, 0.857], ["O", 0.8504, 0.3035, 0.3607], ["O", 0.2263, 0.7108, 0.3805], ["N", 0.3039, 0.2677, 0.8512], ["O", 0.3242, 0.968, 0.2649], ["Sm", 0.0876, 0.2008, 0.8274], ["O", 0.3781, 0.0025, 0.6339], ["Sm", 0.4816, 0.2326, 0.2627], ["Sm", 0.3475, 0.5892, 0.371], ["O", 0.5521, 0.6306, 0.3445], ["O", 0.3404, 0.2627, 0.5345], ["Sm", 0.5868, 0.2884, 0.7313], ["O", 0.7015, 0.2172, 0.6886], ["O", 0.8394, 0.8004, 0.3349], ["H", 0.7119, 0.4542, 0.2265], ["H", 0.0373, 0.8309, 0.2144], ["H", 0.2329, 0.9253, 0.2507], ["H", 0.284, 0.6457, 0.2488], ["H", 0.7158, 0.6095, 0.8835], ["H", 0.9797, 0.3811, 0.8867], ["H", 0.6074, 0.166, 0.9153], ["H", 0.9371, 0.7409, 0.9151]]}, "definitions": "The barrier for holes is the channel's valence edge less the insulator's, and that for electrons is the insulator's conduction edge less the channel's. By our own rule, the glass's valence edge passes over one filled level for every 20 anions, which in oxides usually puts it 0.2 to 0.7 eV under the highest, and with nitrogen can put it further. Its conduction edge passes over up to as many empty levels that are spread over fewer than ten atoms.", "notes_on_the_results": {"why_null": "Most of this design's stacks have no gap, so charge can cross their interfaces and pin the line-up. The mean barriers are left null, as are those of each stack with no gap."}, "run_times": ["r²SCAN and HSE06 on the channel in our DFT code, 2 runs (3 to 12 atoms): 10 to 58 s each on 16 vCPUs (AMD EPYC).", "melt, quench and vibrations of the glass with PET-MAD, 6 runs (97 atoms): 1,543 to 2,017 s each on 4 vCPUs (AMD EPYC).", "r²SCAN relaxation of the glass in our DFT code, 6 runs (97 atoms): 235 to 1,047 s each on 16 vCPUs (AMD EPYC, Intel Xeon).", "levels of the glass in our DFT code, once with HSE06 and twice with dielectric-dependent PBE0, 6 runs (97 atoms): 273 to 784 s each on 16 vCPUs (AMD EPYC, Intel Xeon).", "melt and quench of the film with PET-MAD, 16 runs (125 atoms): 688 to 2,457 s each on 4 vCPUs (AMD EPYC, Intel Xeon).", "relaxation of the sheet on the film with PET-MAD and D3, 16 runs (161 atoms): 268 to 718 s each on 4 vCPUs (AMD EPYC).", "r²SCAN+rVV10 relaxation of the stack in our DFT code, 16 runs (161 atoms): 120 to 409 s each on 16 vCPUs (AMD EPYC, Intel Xeon)."]}